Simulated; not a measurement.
{"formula": "K4Pb3O8", "space_group": "R-3m", "property": "refractive index and optical absorption", "method": {"name": "r²SCAN by independent particles, moved to HSE06's gap, without excitons, local fields, phonons or spin–orbit coupling", "program": "dft", "known_error": "In our tests on 54 crystals with direct gaps over 1.2 eV, it missed the refractive index measured below the gap by 3% on average, while Abbe numbers were about a quarter too high, and absorption near the edge was often only half the measured."}, "notes": ["If p, d or f levels of Pb form a band edge, spin–orbit coupling mixes them, which can brighten a weak or forbidden transition, though not one that parity forbids, and can shrink the spread between polarisations.", "The onsets share the error of HSE06's gap. In our tests on 150 semiconductors to which it gave 1 to 4 eV, HSE06 missed the measured gap by 0.3 eV on average, and was up to about 1 eV too narrow in ionic ones."], "caution": "Some of these results are doubtful; see the notes after them.", "values": {"refractive_index_at_long_wavelengths": 1.99, "electronic_permittivity": 3.97, "refractive_index_at_589_nm": 2.16, "refractive_index_at_589_nm_by_polarisation": {"across c": 2.22, "along c": 2.04}, "birefringence_at_long_wavelengths": 0.113, "birefringence_at_589_nm": 0.179, "abbe_number": null, "onset_of_direct_absorption_at_1_per_μm_eV": 1.98, "onset_above_band_gap_eV": 0.05, "onset_of_direct_absorption_at_10_per_μm_eV": 3.3, "direct_absorption_at_589_nm_per_μm": 1.8, "efficiency_of_an_ideal_solar_cell_0.5_μm_thick_by_direct_absorption_percent": 21.4}, "structure": {"cell": {"a": 6.838, "c": 19.762}, "sites": [["K", "3a", 0, 0, 0], ["K", "3b", 0, 0, 0.5], ["K", "6c", 0, 0, 0.3549], ["Pb", "9d", 0.5, 0, 0.5], ["O", "6c", 0, 0, 0.2262], ["O", "18h", 0.1468, 0.8532, 0.107]], "relaxed_in": "r²SCAN", "starting_structure": "a calculated one from the Alexandria database"}, "ground_state": {"method": "r²SCAN", "program": "dft", "energy_above_hull_meV_per_atom": 77, "magnetic_order": "none"}, "notes_on_the_results": {"notes": ["Every transition is moved up by 0.73 eV, which makes the least direct gap 1.93 eV, as in HSE06. That is also its band gap.", "The transition across r²SCAN's least direct gap, at Γ, is weak: its Kane energy 2|p|²/m is 0.56 eV, as a mean over polarisations (0.84 across c and 0.00 along c). That is summed over the 2 transitions within about 0.03 eV of the lowest. The first transition at that point whose mean Kane energy is 1 eV or more lies 1.32 eV higher.", "Some polarisation reaches 1 per μm at 1.96 eV, and at 2.52 eV all of them do, a spread of 0.56 eV. By axis, it is first reached at 1.96 eV across c and 2.52 eV along c.", "Up to 9 eV, the mean ε₂, smoothed by 0.1 eV, has peaks of 2.4 at 4.8 eV, 5.4 at 6.4 eV and 5.0 at 7.7 eV.", "Light of 589 nm lies above the direct gap, so the index there is the real part of a complex one, which we haven't tested and which can change fast with the wavelength. The mean index rises by 0.0681 from 656 to 486 nm, for an Abbe number of 17.1, which doesn't count, since the crystal absorbs at or near those wavelengths.", "Sunlight (AM1.5G) offers 16.1 mA/cm² above the band gap of 1.93 eV, of which a film 500 nm thick on a mirror, with no reflection at its front, absorbs 14.3. With only the radiative loss of a perfect absorber with that gap, a film's efficiency would be 21.4%.", "The remaining notes are on the crystal's structure and ground state.", "At its size, the gap in r²SCAN is typically 20 to 40% too narrow, by our tests, and can be under half the real one."]}, "run_times": {"this_property": ["HSE06 single point with band energies (15 atoms, 4×4×4 k-mesh, bands at 1 k-point): 28 s on 16 vCPUs (Intel Xeon).", "r²SCAN single point with independent-particle optics (15 atoms, 4×4×4 k-mesh, 117 bands, k·p interpolation between the k-points): 46 s on 4 vCPUs (Intel Xeon).", "r²SCAN single point with independent-particle optics (15 atoms, 4×4×4 k-mesh, 1 k-point for the optics, 21 empty bands): 19 s on 4 vCPUs (Intel Xeon).", "Together these used 12 vCPU-minutes."]}}